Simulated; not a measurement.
{"material": "amorphous Si₆₆Al₂₆Ba₈ oxynitride with 34% N", "nominal_atomic_percent": {"Al": 10.28, "Ba": 3.16, "N": 20.56, "O": 39.91, "Si": 26.09}, "how_its_cells_were_made": "The learned potential PET-MAD-S 1.6 cooled 6 melts of about 98 atoms (starting temperature 3700 to 4300 K) at 82 to 95 K/ps, with its pressure corrected to DFT's, to 45% of their starting temperature, and then to 300 K in a few ps. VASP, in r²SCAN+rVV10 without spin, then relaxed each glass's atoms and volume at 0 K. Springs kept the hot anions from pairing. So fast a quench leaves more disorder than a real glass has, and the composition may really crystallise or unmix.", "cell": "Number 2 of 6. One cell's values scatter about the glass's.", "atoms_in_the_cell": {"Al": 11, "Ba": 3, "N": 21, "O": 40, "Si": 26}, "structure": {"method": "A learned potential's quench, last relaxed in r²SCAN+rVV10 by our DFT code.", "cubic_cell_side_angstrom": 10.916, "positions_angstrom": {"Al": [[4.89, 7.2, 9.2], [5.3, 6.31, 1.33], [10.46, 6.8, 8.31], [6.35, 3.3, 1.78], [4.24, 10.47, 8.29], [8.58, 9.21, 7.69], [8.89, 9.38, 10.89], [2.24, 9.52, 4.03], [2.45, 8.47, 8.53], [5.52, 8.64, 3.6], [5.06, 4.31, 3.87]], "Ba": [[2.79, 6.14, 5.85], [8.56, 6.17, 2.32], [6.85, 1.82, 7.48]], "N": [[7.37, 10.0, 0.79], [8.74, 10.17, 9.2], [5.43, 2.63, 3.2], [10.26, 2.42, 3.58], [5.92, 10.7, 3.02], [9.43, 1.72, 7.96], [5.2, 1.0, 5.51], [5.77, 4.11, 8.34], [7.05, 3.6, 0.04], [3.3, 4.73, 3.3], [0.84, 8.0, 7.8], [8.05, 2.62, 2.09], [5.1, 4.82, 5.56], [1.71, 5.01, 0.35], [10.18, 3.74, 0.8], [4.25, 8.76, 7.68], [9.65, 9.07, 6.1], [3.11, 7.22, 9.66], [1.8, 2.92, 2.28], [6.35, 8.21, 9.76], [7.09, 8.91, 6.54]], "O": [[3.63, 0.87, 1.93], [8.6, 7.61, 0.15], [2.5, 10.3, 8.89], [7.61, 5.08, 6.66], [7.63, 8.98, 3.73], [2.23, 1.69, 10.79], [3.53, 6.22, 1.27], [8.81, 0.14, 2.85], [10.69, 6.02, 9.85], [1.33, 1.94, 7.86], [5.59, 10.81, 9.35], [10.28, 9.43, 0.92], [5.02, 7.99, 5.13], [8.86, 1.55, 10.59], [4.75, 9.77, 0.6], [1.56, 8.49, 5.3], [0.18, 0.43, 9.67], [1.31, 7.61, 0.85], [8.83, 7.61, 8.47], [0.12, 1.17, 1.3], [10.13, 5.95, 6.8], [6.0, 5.01, 2.33], [3.34, 0.73, 7.15], [3.8, 9.27, 3.04], [3.92, 3.46, 0.94], [7.61, 1.58, 4.55], [0.98, 4.35, 4.39], [5.91, 7.63, 2.25], [9.29, 4.68, 4.65], [0.84, 10.51, 6.81], [1.0, 9.24, 2.9], [2.64, 0.12, 4.68], [5.56, 6.67, 7.49], [0.14, 3.68, 9.1], [2.83, 2.58, 5.08], [10.69, 3.29, 6.34], [8.38, 6.96, 4.95], [1.79, 10.15, 0.56], [7.7, 5.67, 9.49], [5.43, 5.81, 10.5]], "Si": [[0.43, 8.96, 6.43], [8.86, 5.69, 5.89], [7.5, 10.2, 2.45], [1.78, 0.42, 7.78], [8.56, 2.9, 0.5], [3.56, 1.13, 5.49], [0.84, 9.07, 1.34], [5.53, 8.21, 6.67], [2.99, 2.14, 1.23], [0.08, 2.64, 1.98], [2.3, 3.51, 3.87], [6.11, 9.73, 10.56], [8.24, 8.58, 5.28], [0.21, 4.58, 10.46], [5.98, 1.33, 4.09], [2.33, 6.62, 0.1], [7.79, 7.25, 9.72], [8.69, 1.7, 3.32], [4.47, 10.43, 2.04], [6.44, 4.65, 9.76], [9.48, 0.75, 9.3], [10.51, 3.6, 4.8], [2.88, 4.64, 1.6], [10.77, 2.66, 7.85], [1.04, 0.59, 0.1], [5.97, 5.04, 6.94]]}}, "density": {"method": "The volume that VASP's r²SCAN+rVV10 gave after the learned potential's quench.", "known_error": "It was 4% from the measured density (root mean square) in 45 oxide glasses and dense films.", "g_per_cm3": 3.03}, "thermal_conductivity": {"method": "Calculated by the harmonic theory of Allen and Feldman, in r²SCAN+rVV10 without spin, by our plane-wave PAW DFT code. That relaxed the cell's atoms again at its volume, to 0.003 eV/Å, and found its force constants by perturbation theory, at 500 eV and Γ. They were interpolated to 4×4×4 wavevectors, with the long-ranged forces of the Born charges. A mode's diffusivity sums its couplings to the others by the heat flux, and we gave that sum's delta function a Gaussian's standard deviation of 1.5 meV, which is four spacings of the lower half of the modes. The modes have Bose–Einstein statistics, and the structure is frozen at every temperature. Anharmonicity, the long free paths of sound waves, any electrons' heat and a film's interfaces are left out.", "known_error": "It usually reads low, and it failed its check on films. For about 55 bulk oxide glasses at room temperature, it gave a median 0.8 of the measured value, and 0.65 to 1.1 for eight in ten. About a quarter of those were measured as diffusivities, which we multiplied by our own heat capacities. For 19 oxide and nitride films the median was 0.8 too, but that range was 0.5 to 1.6, and it predicted the changes between one laboratory's films no better than assuming none. In–Zn and In–Ga–Zn oxides read 0.45 to 0.75, and no oxide of Hf or Zr could be checked. Other temperatures are nearly unchecked, and the cold values can be much lower still, as Si₃N₄'s was at 100 K.", "at_300_k_w_per_m_k": 0.999, "along_x_y_and_z_at_300_k_w_per_m_k": [1.01, 0.892, 1.1], "by_temperature_w_per_m_k": {"100 K": 0.408, "150 K": 0.626, "200 K": 0.789, "250 K": 0.909, "300 K": 0.999, "400 K": 1.12, "500 K": 1.19, "600 K": 1.24}}, "dielectric_response": {"method": "Perturbation theory in r²SCAN+rVV10 by our DFT code, on a shifted 2×2×2 mesh, with the ions' part from the harmonic modes at Γ. One soft mode can dominate that part in a cell.", "known_error": "These weren't themselves checked against measurements. In 356 oxide cells both constants were a median 2% above those of a method in VASP, whose static constant erred by about 25% against measured oxides. That one was 1.6 to 1.8 times too high for five of nine films with much La or Zr, and only 0.4 to 0.6 of the four highest measured constants, those of Nb₂O₅, SrTa₂O₆, LaLuO₃ and a bismuth borate.", "electronic_dielectric_constant": 3.01, "static_dielectric_constant": 7.83, "mean_born_charges_e": {"Al": 2.65, "Ba": 2.67, "N": -2.2, "O": -1.86, "Si": 3.21}}, "run_times": ["r²SCAN+rVV10 relaxation, perturbation theory with a field and Allen–Feldman sums in our DFT code (101 atoms): 379 s on 16 vCPUs (AMD EPYC)."]}